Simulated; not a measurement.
{"formula": "BaPd2As2", "space_group": "I4/mmm", "property": "the elastic constants, and the bulk, shear and Young's moduli, in HSE06", "method": {"name": "small strains in HSE06, starting from the crystal as relaxed in HSE06", "program": "dft", "run_in": "HSE06", "as_run": ["There are no elastic constants in HSE06. A strained cell's energy doesn't fit a stress that is linear in the strain, as happens near an instability. That was in r²SCAN at HSE06's lattice, where the cells are first relaxed, so none was run in HSE06."], "in_general": "The crystal is relaxed in HSE06, with D3 dispersion if its ground state is in HSE06+D3 or has layers, chains or molecules, and strained slightly along each independent direction, in its magnetic order. Each cell's atoms are relaxed on a coarse k-mesh, and r²SCAN's change of stress on a fine one corrects for that, except in magnetic, correlated or nearly gapless insulators. The moduli are Hill's means at 0 K. The DFT code relaxes the crystal and each strained cell's atoms, and gives the stresses. Our own scripts combine them and fit the constants."}, "structure": {"cell": {"a": 4.505, "c": 10.305}, "sites": [["Ba", "2a", 0, 0, 0], ["Pd", "4d", 0, 0.5, 0.25], ["As", "4e", 0, 0, 0.3738]], "relaxed_in": "HSE06", "starting_structure": "a calculated one from the Materials Project"}, "values": {"bulk_modulus_in_HSE06_in_GPa": null, "shear_modulus_in_HSE06_in_GPa": null, "Young's_modulus_in_HSE06_in_GPa": null}, "notes_on_the_results": {"notes": ["There are no elastic constants in HSE06. A strained cell's energy doesn't fit a stress that is linear in the strain, as happens near an instability. That was in r²SCAN at HSE06's lattice, where the cells are first relaxed, so none was run in HSE06."]}, "run_times": {"this_calculation": ["r²SCAN relaxation in a fixed cell for the elastic constants, 5 runs (5 atoms, 15×15×15 k-mesh): from 42 s (4 steps) to 5.2 min (9 steps) on 16 vCPUs, summing to 11 min."]}}